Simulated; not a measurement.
{"formula": "MnWO4", "space_group": "P2/c", "property": "refractive index and optical absorption", "method": {"name": "r²SCAN+U by independent particles, moved to HSE06's gap, without excitons, local fields, phonons or spin–orbit coupling", "program": "dft", "known_error": "We have no test on magnets, and in our tests on 54 other crystals with direct gaps over 1.2 eV, it missed the refractive index measured below the gap by 3% on average."}, "notes": ["In a magnet one shift for all transitions is crude, and those within an ion's own shell, which colour many such crystals, are missing. If p, d or f levels of W form a band edge, spin–orbit coupling mixes them, which can brighten a weak or forbidden transition, though not one that parity forbids, and can shrink the spread between polarisations.", "The onsets share the error of HSE06's gap. In our tests on 44 magnetic insulators of 3d metals, HSE06 missed the measured gap, mostly an edge of absorption, by 0.7 eV on average, and was usually too wide.", "The remaining notes are on the crystal's structure and ground state.", "In our tests on oxides of divalent Mn or Ni, the gap in r²SCAN with a U was mostly too narrow, by up to 1.8 eV.", "r²SCAN+U can choose the wrong magnetic order, or give one to a crystal that really has none."], "caution": "The crystal's structure or ground state is in some doubt; see the notes after the results.", "structure": {"cell": {"a": 4.824, "b": 5.771, "c": 5, "beta": 91.1}, "sites": [["Mn", "2e", 0, 0.1816, 0.25], ["W", "2f", 0.5, 0.6799, 0.25], ["O", "4g", 0.2483, 0.1263, 0.6048], ["O", "4g", 0.2898, 0.3969, 0.0578]], "relaxed_in": "r²SCAN+U (U = 1.7 eV on Mn and 3 eV on W)", "starting_structure": "a measured one from the Crystallography Open Database"}, "values": {"refractive_index_at_long_wavelengths": 2.25, "electronic_permittivity": 5.06, "refractive_index_at_589_nm": 2.35, "refractive_index_at_589_nm_by_polarisation": {"along b": 2.25, "at 23° from c": 2.34, "at 24° from a": 2.46}, "birefringence_at_long_wavelengths": 0.172, "birefringence_at_589_nm": 0.208, "abbe_number": 15, "onset_of_direct_absorption_at_1_per_μm_eV": 3.48, "onset_above_band_gap_eV": 0.12, "onset_of_direct_absorption_at_10_per_μm_eV": 3.61, "direct_absorption_at_589_nm_per_μm": 0, "efficiency_of_an_ideal_solar_cell_0.5_μm_thick_by_direct_absorption_percent": 1.3}, "measured": ["Measured: electronic permittivity 5.59 (monoclinic wolframite-type, single crystal, along a, 10 K, polarized infrared reflectivity).", "Measured: electronic permittivity 5.48 (monoclinic wolframite-type, single crystal, along b, 10 K, polarized infrared reflectivity).", "Measured: refractive index 2.22 (huebnerite, at 589 nm).", "Measured: size of the birefringence 0.13 (hübnerite, single crystal, at 589 nm)."], "ground_state": {"method": "r²SCAN+U", "program": "dft", "energy_above_hull_meV_per_atom": 0, "magnetic_order": "antiferromagnetic"}, "notes_on_the_results": {"notes": ["Every transition is moved up by 0.78 eV, which makes the least direct gap 3.47 eV, as in HSE06. The band gap in HSE06 is 3.36 eV, and without phonons nothing is absorbed between the two.", "The transition across r²SCAN+U's least direct gap is weak: its Kane energy 2|p|²/m is 0.18 eV, as a mean over polarisations. The first transition at that point whose mean Kane energy is 1 eV or more lies 2.67 eV higher.", "Some polarisation reaches 1 per μm at 3.47 eV, and at 3.62 eV all of them do, a spread of 0.15 eV.", "Up to 10 eV, the mean ε₂, smoothed, has peaks of 3.6 at 4.1 eV and 5.5 at 6.4 eV.", "The remaining notes are on the crystal's structure and ground state.", "One compound that might be among its lowest competing phases, W₂₅O₇₃ (from the Materials Project, space group P2/c, with 196 atoms in its primitive cell), went uncalculated, so the energy above the hull may be too low."]}, "run_times": {"this_property": ["HSE06 single point with band energies (24 atoms, 24 k-points, bands at 4 k-points, spin-polarised): 3.1 min on 16 vCPUs (Intel Xeon).", "r²SCAN+U single point with independent-particle optics, 2 runs (24 atoms, 150 k-points, spin-polarised): 38 s (1 k-point for the optics, 76 empty bands) and 20 min (104 empty bands) on 16 vCPUs (Intel Xeon).", "Together these used 6.2 vCPU-hours."]}}